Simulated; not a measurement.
{"formula": "C20H12CuN2O4", "space_group": "C2/c", "property": "refractive index and optical absorption", "method": {"name": "r²SCAN+rVV10 by independent particles, moved to HSE06's gap, without excitons, local fields, phonons or spin–orbit coupling", "program": "dft", "known_error": "We have no test on magnets, and in our tests on 54 other crystals with direct gaps over 1.2 eV, it missed the refractive index measured below the gap by 3% on average."}, "notes": ["In a magnet one shift for all transitions is crude, and those within an ion's own shell, which colour many such crystals, are missing. Local fields would lower the index and the absorption most for light polarised perpendicular to its chains.", "The onsets share the error of HSE06's gap. In our tests on nine magnetic oxides of copper, HSE06's gap was always wider than the measured one, by 1.4 eV on average.", "Coordinates of k are in the reciprocal axes of the conventional cell.", "The remaining notes are on the crystal's structure and ground state.", "r²SCAN binds monovalent Cu in oxides too weakly against divalent Cu and the metal, by about 0.1 eV for each Cu atom in our test against measurement. So it makes Cu₂O unstable against CuO and Cu, though the real one is stable.", "Without a U, the gap in r²SCAN+rVV10 of a compound with moments on an open d shell can be several times too narrow.", "r²SCAN+rVV10 can choose the wrong magnetic order, or give one to a crystal that really has none."], "caution": "The crystal's structure or ground state is in some doubt; see the notes after the results.", "values": {"refractive_index_at_long_wavelengths": 1.84, "electronic_permittivity": 3.39, "refractive_index_at_589_nm": 1.9, "refractive_index_at_589_nm_by_polarisation": {"at 38° from a": 1.68, "along b": 1.89, "at 39° from c": 2.1}, "birefringence_at_long_wavelengths": 0.358, "birefringence_at_589_nm": 0.415, "abbe_number": 20, "onset_of_direct_absorption_at_1_per_μm_eV": 3.78, "onset_above_band_gap_eV": 0.34, "onset_of_direct_absorption_at_10_per_μm_eV": 4.52, "direct_absorption_at_589_nm_per_μm": 0, "efficiency_of_an_ideal_solar_cell_0.5_μm_thick_by_direct_absorption_percent": 0.3}, "structure": {"cell": {"a": 15.096, "b": 9.974, "c": 10.18, "beta": 90.99}, "sites": [["N", "8f", 0.0538, 0.2002, 0.3535], ["H", "8f", 0.0526, 0.3398, 0.8429], ["H", "8f", 0.1229, 0.0975, 0.4982], ["H", "8f", 0.1106, 0.1535, 0.0814], ["H", "8f", 0.1485, 0.5267, 0.5068], ["H", "8f", 0.1875, 0.3014, 0.5991], ["H", "8f", 0.2117, 0.2814, 0.2336], ["Cu", "4e", 0, 0.0486, 0.25], ["C", "8f", 0.03, 0.3215, 0.3047], ["C", "8f", 0.0297, 0.4339, 0.8011], ["C", "8f", 0.0612, 0.4435, 0.3572], ["C", "8f", 0.108, 0.1953, 0.4573], ["C", "8f", 0.1214, 0.4355, 0.4641], ["C", "8f", 0.1337, 0.1018, 0.8245], ["C", "8f", 0.1436, 0.3117, 0.5144], ["C", "8f", 0.1713, 0.1975, 0.0467], ["C", "8f", 0.1932, 0.1803, 0.9151], ["C", "8f", 0.2278, 0.2668, 0.1312], ["O", "8f", 0.0544, 0.9171, 0.3652], ["O", "8f", 0.1621, 0.0571, 0.7197]], "relaxed_in": "r²SCAN+rVV10", "starting_structure": "a measured one from the Crystallography Open Database"}, "ground_state": {"method": "r²SCAN+rVV10", "program": "dft", "energy_above_hull_meV_per_atom": 211, "magnetic_order": "ferromagnetic", "kind_of_order_is_decided_in_this_method": false}, "notes_on_the_results": {"notes": ["Every transition is moved up by 1.51 eV, which makes the least direct gap 3.48 eV, as in HSE06. The band gap in HSE06 is 3.44 eV, and without phonons nothing is absorbed between the two.", "The transition across r²SCAN+rVV10's least direct gap, at a point near k = (0.5, 0, −0.44), is forbidden or nearly so: its Kane energy 2|p|²/m is under 0.01 eV. The first transition at that point whose mean Kane energy is 1 eV or more lies 1.48 eV higher.", "Some polarisation reaches 1 per μm at 3.76 eV, and each has done so by 4.14 eV. But they don't all reach it at once until 4.31 eV.", "Up to 10 eV, the mean ε₂, smoothed by 0.1 eV, has peaks of 5.2 at 5.9 eV, 3.8 at 6.8 eV and 1.5 at 8.0 eV.", "The remaining notes are on the crystal's structure and ground state.", "Its volume ends 6% smaller than in the measured structure from which it began. The calculation leaves out thermal and zero-point expansion.", "The magnetic order is undecided, since the lowest states are too close to rank with confidence."]}, "run_times": {"this_property": ["HSE06 single point with band energies (78 atoms, 16 k-points, bands at 5 k-points, spin-polarised): 1.8 min on 32 vCPUs (Intel Xeon).", "r²SCAN+rVV10 single point with independent-particle optics (78 atoms, 48 k-points, 332 bands, k·p interpolation between the k-points, spin-polarised): 2.6 min on 16 vCPUs (Intel Xeon).", "r²SCAN+rVV10 single point with independent-particle optics (78 atoms, 48 k-points, 1 k-point for the optics, 101 empty bands, spin-polarised): 4.2 min on 16 vCPUs (Intel Xeon).", "Together these used 2.8 vCPU-hours."]}}